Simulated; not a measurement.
{"formula": "Zr2Co3Al", "space_group": "P6_3/mmc", "property": "Bader charges", "method": {"name": "r²SCAN, with Bader's analysis of the density", "program": "our DFT code", "known_error": "In our tests on over 100 crystals, our DFT code's and VASP's mean charges of an element differed by 0.01 e in the median, and by about 0.3 e at most, in perchlorates, where our DFT code's match a calculation with all the electrons."}, "notes": ["A Bader charge is not an oxidation state: in a salt it's usually smaller, and in an alloy it also counts how the atoms share the space.", "Our own script averages the atoms' charges, and gives any maximum of the density on a bond between two like atoms of a non-metal or metalloid to those atoms.", "Electrons between the atoms, as in an electride, count as an atom's unless the density has a maximum there.", "The remaining notes are on the crystal's structure and ground state.", "r²SCAN puts the magnetic metals Cr, Fe and Co too low in energy beside many of their compounds, so one that has been made can seem unstable, most of all where that element is among its competing phases.", "r²SCAN can give a metal moments that are too large, or that the real one lacks, and can choose the wrong order."], "caution": "The crystal's structure or ground state is in some doubt; see the notes after the results.", "structure": {"cell": {"a": 5.085, "c": 7.776}, "sites": [["Zr", "4f", "1/3", "2/3", 0.0605], ["Co", "6h", 0.8293, 0.6586, 0.25], ["Al", "2a", 0, 0, 0]], "relaxed_in": "r²SCAN", "starting_structure": "a calculated one from the Open Quantum Materials Database"}, "values": {"mean_charges_e": {"Zr": 1.35, "Co": -1.31, "Al": 1.23}, "mean_basin_volumes_Å3": {"Zr": 14.2, "Co": 16.7, "Al": 8.5}}, "ground_state": {"method": "r²SCAN", "program": "our DFT code", "energy_above_hull_meV_per_atom": 117, "magnetic_order": "ferrimagnetic"}, "notes_on_the_results": {"notes": ["The remaining notes are on the crystal's structure and ground state.", "In its magnetic order, a distortion strains the crystal by up to 2.1% and shifts atoms by up to 0.01 Å, which is averaged out in the structure that is given."]}, "run_times": {"this_property": ["Our DFT code, r²SCAN single point with Bader charges (12 atoms, 700 k-points, spin-polarised): 58 s on 16 vCPUs (AMD EPYC)."]}}